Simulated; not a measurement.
{"formula": "KCeAlS4", "space_group": "P2_1/m", "property": "relaxed structure and formation energy", "method": {"name": "r²SCAN+rVV10", "program": "dft", "known_error": "On compounds with a large volume per atom in our tests, it missed measured formation enthalpies by 0.06 eV per atom and volumes by 1.7% on average. Its competing phases and elements may have used any of our builds. Put on one zero, their energies agreed within 0.13 meV per atom in nine of ten, but about one magnetic run in fifty ended in another state."}, "notes": ["A learned potential took the relaxation's first steps, and DFT finished it. No distortion of lower symmetry was looked for, except any that an order of spins or orbitals brings, so the crystal may be unstable against one.", "The hull is built from a list of measured and predicted phases of these elements, in the same method. Most of those were relaxed by a learned potential and then loosely by DFT, which in a few left the potential's cell as it was.", "A label such as S1 counts that element's sites, in the structure's order.", "The formation energy is relative to bcc K, fcc Ce, fcc Al and orthorhombic S₈.", "Our list of phases has no other structure of this formula, so none was compared.", "r²SCAN leaves the 4f electron of trivalent Ce at the Fermi level, which can make an insulator a metal. A partly filled 4f shell has several states in r²SCAN, and a calculation can end in one that is up to 0.1 eV per atom above the lowest."], "caution": "Some of these results are doubtful; see the notes after them.", "values": {"formation_energy_eV_per_atom": -1.687, "energy_above_hull_meV_per_atom": 78, "cohesive_energy_eV_per_atom": 4.73, "band_gap_eV": 0.54, "gap_is_direct": true, "least_direct_gap_eV": 0.54, "density_g_per_cm3": 3.21, "volume_Å3_per_atom": 24.75, "magnetic_order": "none", "dimensions_of_bonding": 3, "is_polar": false, "nearest_neighbours_Å": {"Al–S": 2.2, "Ce–S": 2.73, "K–S": 3.09}, "neighbours": {"K": "8 S at 3.09 to 3.45 Å", "Ce": "8 S (6 at 2.73 to 2.83 and 2 at 3.50 Å) and 2 Al at 3.35 and 3.47 Å [1 more S at 4.19 Å]", "Al": "4 S (1 at 2.20, 1 at 2.23 and 2 at 2.24 Å) and 1 Ce at 3.35 Å [AlS₄ tetrahedron, angles 97 to 116°]", "S1": "1 Al at 2.20 Å, 1 Ce at 2.73 Å and 3 K (1 at 3.17 and 2 at 3.45 Å)", "S2": "1 Al at 2.23 Å, 3 Ce (1 at 2.74 and 2 at 3.50 Å) and 1 K at 3.09 Å", "S3": "1 Al at 2.24 Å, 2 Ce at 2.82 and 2.83 Å and 2 K at 3.37 and 3.42 Å"}, "shortest_distances_of_other_pairs_Å": {"K–Al": 3.79}, "lowest_mixture_of_other_formulas": [{"formula": "KAlS2", "space_group": "C2/c", "share_of_atoms": 0.476, "formation_energy_eV_per_atom": -1.534, "structure_is_from": "Alexandria"}, {"formula": "KCe2S6", "space_group": "Immm", "share_of_atoms": 0.214, "formation_energy_eV_per_atom": -1.72, "structure_is_by_analogy": true}, {"formula": "Ce6Al3S14", "space_group": "P3", "share_of_atoms": 0.182, "formation_energy_eV_per_atom": -2.034, "structure_is_from": "Alexandria"}, {"formula": "Ce3S5", "space_group": "Pnma", "share_of_atoms": 0.127, "formation_energy_eV_per_atom": -2.321, "structure_is_by_analogy": true}], "energy_above_that_mixture_meV_per_atom": 78}, "structure": {"cell": {"a": 6.526, "b": 6.502, "c": 8.599, "beta": 108.26}, "sites": [["K", "2e", 0.2389, 0.25, 0.4409], ["Ce", "2e", 0.267, 0.25, 0.9439], ["Al", "2e", 0.7268, 0.25, 0.8229], ["S", "2e", 0.9292, 0.25, 0.6604], ["S", "2e", 0.9417, 0.25, 0.0817], ["S", "4f", 0.4897, 0.5079, 0.7884]], "relaxed_in": "r²SCAN+rVV10", "before_relaxation": {"source": "a calculated one from the Alexandria database", "space_group": "P2_1/m", "cell": {"a": 6.586, "b": 6.594, "c": 8.824, "beta": 107.77}, "sites": [["K", "2e", 0.2319, 0.25, 0.4397], ["Ce", "2e", 0.2696, 0.25, 0.946], ["Al", "2e", 0.7319, 0.25, 0.8298], ["S", "2e", 0.9353, 0.25, 0.6702], ["S", "2e", 0.9469, 0.25, 0.0815], ["S", "4f", 0.4951, 0.5062, 0.795]]}}, "notes_on_the_results": {"notes": ["With a gap as narrow as this crystal's, r²SCAN+rVV10 can put the wrong valley lowest, as it does in Ge.", "Through its 8 S, Ce shares edges with 4 Ce and 4 Al, and corners with 2 Ce. Through its 4 S, Al shares edges with 4 Ce. That count leaves out K.", "No moments survive from a start with parallel spins.", "The band gap is direct, at Γ.", "At its size, the gap in r²SCAN+rVV10 is typically 20 to 40% too narrow, by our tests, and can be under half the real one.", "Its Ce comes out tetravalent, with no moment, which is doubtful in a compound without N, O, F or Cl: in our tests Ce was trivalent in all 30 such compounds that had a gap and a measured structure, though most of their formulas ask for that. So the real crystal, if it exists, may have moments on Ce, and then a narrower gap or none, whatever the method's usual error."]}, "run_times": {"relaxation_and_ground_state": ["The learned potential PET-MAD, first guess at the structure, which DFT may not use (14 atoms): 12 s on 4 vCPUs (AMD EPYC).", "r²SCAN+rVV10 single point (14 atoms, 24 k-points, spin-polarised): 44 s on 4 vCPUs (Intel Xeon).", "r²SCAN+rVV10 single point, 2 runs (14 atoms): 10 s (120 k-points) and 13 s (128 k-points) on 16 vCPUs (Intel Xeon).", "r²SCAN+rVV10 relaxation (14 atoms, 60 k-points, 6 steps): 22 s on 16 vCPUs (Intel Xeon).", "r²SCAN+rVV10 single point with band energies, 2 runs (14 atoms, 72 k-points): 10 s (bands at 25 k-points) and 18 s (bands at 128 k-points) on 16 vCPUs (Intel Xeon).", "Together these used 23 vCPU-minutes."]}}